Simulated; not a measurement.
{"formula": "Mg6Ni7Al16", "space_group": "Fm-3m", "property": "relaxed structure and formation energy", "method": {"name": "r²SCAN", "program": "dft", "known_error": "On alloys and other crystals with few anions or none in our tests, it missed measured formation enthalpies by 0.05 eV per atom and volumes by 1.5% on average. Its competing phases and elements may have used any of our builds. Put on one zero, their energies agreed within 0.13 meV per atom in nine of ten, but about one magnetic run in fifty ended in another state."}, "notes": ["A learned potential took the relaxation's first steps, and DFT finished it. No distortion of lower symmetry was looked for, except any that an order of spins or orbitals brings, so the crystal may be unstable against one.", "The hull is built from a list of measured and predicted phases of these elements, in the same method. Most of those were relaxed by a learned potential and then loosely by DFT, which in a few left the potential's cell as it was.", "In our tests the cohesive energies of 22 transition metals missed by 0.4 eV per atom on average, and a compound carries its elements' errors in proportion.", "The states at the Fermi level are averaged over about 0.1 eV.", "A label such as Ni1 counts that element's sites, in the structure's order.", "The formation energy is relative to hcp Mg, ferromagnetic fcc Ni and fcc Al.", "Our list of phases has no other structure of this formula, so none was compared."], "structure": {"cell": {"a": 11.96}, "sites": [["Mg", "24e", 0.3062, 0, 0], ["Ni", "4a", 0, 0, 0], ["Ni", "24d", 0, 0.25, 0.25], ["Al", "32f", 0.1177, 0.1177, 0.1177], ["Al", "32f", 0.3318, 0.3318, 0.3318]], "relaxed_in": "r²SCAN", "before_relaxation": {"source": "a guess, made by putting other elements into another crystal's structure, and relaxing or resizing it with learned potentials", "space_group": "Fm-3m", "cell": {"a": 11.956}, "sites": [["Mg", "24e", 0.3061, 0, 0], ["Ni", "4a", 0, 0, 0], ["Ni", "24d", 0, 0.25, 0.25], ["Al", "32f", 0.1181, 0.1181, 0.1181], ["Al", "32f", 0.3316, 0.3316, 0.3316]]}}, "values": {"formation_energy_eV_per_atom": -0.399, "energy_above_hull_meV_per_atom": 0, "cohesive_energy_eV_per_atom": 3.86, "band_gap_eV": 0.0, "states_at_fermi_level_per_eV_per_atom": 0.29, "unenhanced_sommerfeld_coefficient_mJ_per_K2_per_mol_of_atoms": 0.68, "density_g_per_cm3": 3.84, "volume_Å3_per_atom": 14.75, "magnetic_order": "none", "dimensions_of_bonding": 3, "is_polar": false, "nearest_neighbours_Å": {"Ni–Al": 2.44, "Mg–Al": 2.86}, "neighbours": {"Mg": "8 Al (4 at 2.86 and 4 at 3.01 Å), 4 Ni at 3.06 Å and 4 Mg at 3.28 Å", "Ni1": "8 Al at 2.44 Å [cube]", "Ni2": "8 Al (4 at 2.44 and 4 at 2.64 Å) and 4 Mg at 3.06 Å [icosahedron]", "Al1": "4 Ni (1 at 2.44 and 3 at 2.64 Å), 6 Al (3 at 2.70 and 3 at 2.82 Å) and 3 Mg at 3.01 Å", "Al2": "3 Ni at 2.44 Å, 6 Al (3 at 2.70 and 3 at 2.77 Å) and 3 Mg at 2.86 Å [icosahedron]"}, "lowest_mixture_of_other_formulas": [{"formula": "Ni2Al3", "space_group": "P-3m1", "share_of_atoms": 0.533, "formation_energy_eV_per_atom": -0.64, "structure_is_from": "the Materials Project"}, {"formula": "Mg3Al2", "space_group": "P4_132", "share_of_atoms": 0.298, "formation_energy_eV_per_atom": -0.018, "structure_is_from": "OQMD"}, {"formula": "MgNiAl4", "space_group": "Pmma", "share_of_atoms": 0.169, "formation_energy_eV_per_atom": -0.282, "structure_is_from": "Alexandria"}], "energy_above_that_mixture_meV_per_atom": -5}, "notes_on_the_results": {"notes": ["The relaxed crystal is itself among the listed phases, one built by analogy with a form of Ti₆Ni₇Al₁₆.", "No lower state came from starting with parallel or opposed spins."]}, "run_times": {"relaxation_and_ground_state": ["The learned potential PET-OMat, first guess at the structure, which DFT may not use (29 atoms): 11 s on 4 vCPUs (AMD EPYC).", "r²SCAN single point, 3 runs (29 atoms): from 10 s (108 k-points, light settings) to 15 s (3×3×3 k-mesh, spin-polarised) on 4 vCPUs (AMD EPYC), summing to 37 s.", "r²SCAN single point, 9 runs: from 7 s (29 atoms, 5×5×5 k-mesh, spin-polarised, light settings) to 40 s (58 atoms, 54 k-points, spin-polarised, light settings) on 16 vCPUs (AMD EPYC), summing to 2.1 min.", "r²SCAN relaxation (29 atoms, 5×5×5 k-mesh, 4 steps): 10 s on 16 vCPUs (AMD EPYC).", "r²SCAN single point with band energies (29 atoms, 5×5×5 k-mesh, bands at 29 k-points): 11 s on 16 vCPUs (AMD EPYC).", "Together these used 42 vCPU-minutes."]}}